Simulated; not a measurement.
{"property": "migration barrier of a dopant or an impurity", "host": "YF3", "host_structure": "orthorhombic", "guest": "La", "defect": "interstitial La", "charge": 3, "unpaired_electrons": 0, "choice_of_charge": "Only this charge was tried. It needn't be the stable one at a given Fermi level.", "definition": "The highest point of the lowest path that was found on which the guest can travel without end in at least one direction, counted from the defect's lowest form (a form is a relaxed local minimum), at a fixed charge and spin. As for diffusion in equilibrium, the path needn't pass through that form, though a guest that starts there has to get out of it first. The guest may take a host atom's site while that atom stays beside it (within 3.3 Å for the lowest form, unless the path has a lower one, and about 4.6 Å on the way, or 0.3 Å more in the larger cell). It leaves out the energy to form the defect, and any trapping at others.", "method": "Plane-wave PAW DFT in our DFT code, on the host's r²SCAN lattice, with the supercell fixed and all atoms free. Forms were relaxed from many starts and joined by climbing-image elastic bands, in r²SCAN at 420 eV, in 64 sites with one mean-value k-point. The search then went on from its low forms and hops in 256 sites with the Γ point. In all it took 209 relaxations and 153 bands in r²SCAN. r²SCAN's barrier is from single points on the deciding structures, at 520 eV with one mean-value k-point. HSE06's adds to each of those the change from r²SCAN to HSE06 in the 64-site cell, where both relaxed the forms and the bands. HSE06 had no search of its own. The barrier has no spin polarisation. Single points at 420 eV, with the searches' k-points, then tested the lowest form and the highest saddle against r²SCAN's triplet and, if that lay under 2.5 eV above, against a start with opposite spins. Warnings about magnetism can come from those. A charged cell has a uniform background, and no correction, which would nearly cancel in a barrier. There is no zero-point, thermal, spin–orbit or added dispersion term.", "known_errors": "Against measured barriers of interstitials, r²SCAN missed 13 in covalent semiconductors, mostly silicon, by 0.11 eV on average (at worst 0.75 too low); 5 of H, Li and He in TiO₂, SnO₂ and In₂O₃ by 0.42 eV on average (at worst 1.15 too low); and 10 loosely measured ones, most in nitrides, by 0.43 eV on average (at worst 1.15 too low). HSE06 did about as well. None was of a halogen or in HfO₂, ZrO₂ or Al₂O₃, and a measured barrier can include trapping or be along a harder direction. The search can miss a lower form or path. A second one, with other random starts and twice the effort, moved 3 of 97 barriers by over 0.1 eV. VASP, on the same structures, came within 0.02 eV of 18 r²SCAN barriers of closed-shell defects in hosts with a gap, on average, and 0.11 at worst.", "doubts": ["Some of these results are doubtful; see the notes after them."], "migration_barrier_eV": {"r2SCAN": 1.76, "HSE06": 1.88}, "r2SCAN_barrier_is_for_travel": "within the (1 0 0) plane, to within about 0.05 eV", "directions": {"about": "These are r²SCAN's as relaxed, and those by extent count from form A. Directions and planes are in the conventional cell, and stand for their equivalents, which together may span more dimensions than one path does. All but the lowest had a lighter search, and so are upper bounds.", "r2SCAN_barriers_by_extent_of_travel_eV": {"along [0 1 0]": 1.76, "within the (1 0 0) plane": 1.78, "in all three dimensions": 2.1}, "if_it_never_rests_on_a_host_site": {"r2SCAN_barrier_eV": 1.35, "from_a_form_whose_r2SCAN_energy_is_eV": 0.41, "which_is": "La 0.8 Å from a site of Y, with a displaced Y atom 3.2 Å from it. Nearest to the guest are 9 F at 2.24 to 2.75 Å."}}, "path": {"about": "Structures and energies here are r²SCAN's as relaxed, before the final single points, and energies count from form A. A letter stands for all of a form's copies by symmetry, and a hop may be taken either way. Up to five of the lowest forms are listed, with those on the path. Other atoms than those named may lie well off their sites.", "forms": {"A": {"r2SCAN_energy_eV": 0.0, "is": "La on a site of Y, with a displaced Y atom 3.2 Å from it. Nearest to the guest are 9 F at 2.30 to 2.54 Å."}, "B": {"r2SCAN_energy_eV": 0.02, "is": "La on a site of Y, with a displaced Y atom 3.2 Å from it. Nearest to the guest are 9 F at 2.28 to 2.60 Å."}, "C": {"r2SCAN_energy_eV": 0.41, "is": "La 0.8 Å from a site of Y, with a displaced Y atom 3.2 Å from it. Nearest to the guest are 9 F at 2.24 to 2.75 Å."}, "D": {"r2SCAN_energy_eV": 0.53, "is": "La between the sites, with a displaced Y atom 3.2 Å from it. Nearest to the guest are 9 F at 2.23 to 2.74 Å."}, "E": {"r2SCAN_energy_eV": 0.54, "is": "La 1.0 Å from a site of Y, with a displaced Y atom 3.1 Å from it. Nearest to the guest are 8 F at 2.20 to 2.60 Å."}, "F": {"r2SCAN_energy_eV": 0.89, "is": "La between the sites. Nearest to the guest are 9 F at 2.20 to 2.69 Å."}, "G": {"r2SCAN_energy_eV": 1.28, "is": "La between the sites, with a displaced Y atom 3.0 Å from it. Nearest to the guest are 10 F at 2.17 to 2.67 Å."}}, "hops": [{"hop": 1, "between": ["G", "C"], "largest_moves": "Y by 1.9 Å and La by 0.4 Å", "r2SCAN_energies_along_it_eV": [1.28, 1.46, 1.18, 0.9, 0.65, 0.55, 0.5, 0.41]}, {"hop": 2, "between": ["C", "F"], "largest_moves": "La by 2.4 Å, Y by 2.1 Å and Y by 1.1 Å", "r2SCAN_energies_along_it_eV": [0.41, 0.54, 0.6, 1.06, 1.39, 1.56, 1.59, 1.49, 1.33, 1.0, 0.89]}, {"hop": 3, "between": ["F", "F"], "largest_moves": "La by 1.6 Å", "r2SCAN_energies_along_it_eV": [0.89, 1.27, 1.76, 1.53, 1.02, 0.89], "is_the_highest": true}], "a_sequence_of_hops_that_repeats": [1, 1, 2, 3, 2], "at_the_highest_saddle": "Nearest to the guest are 6 F at 2.21 to 2.34 Å and 2 F at 2.69 Å.", "r2SCAN_top_of_the_lowest_path_found_that_passes_through_A_as_relaxed_eV": 2.48, "in_HSE06": "Its value is from another path than this one, which comes close in r²SCAN."}, "r2SCAN_as_relaxed_by_sites_in_the_supercell_eV": {"64": 1.81, "256": 1.76, "64, for the larger cell's form and saddle": 1.72}, "structures": {"about": "The cells are the host's r²SCAN ones. The atoms are those within 4.5 Å of the guest, in Å from it, as r²SCAN relaxed them. The saddle needn't lie beside the lowest form.", "space_group": "Pnma (62)", "conventional_cell_ang": [[6.374, 0.0, 0.0], [0.0, 6.862, 0.0], [0.0, 0.0, 4.377]], "supercell_ang": [[12.748, 0.0, -8.754], [-12.748, 0.0, -8.754], [0.0, 13.723, 8.754]], "lowest_form": ["La 0.00 0.00 0.00", "F -1.93 -1.23 -0.17", "F 0.37 -2.12 0.89", "F -1.79 1.50 -0.16", "F -0.81 0.14 2.23", "F 2.02 -0.49 -1.32", "F -0.92 0.13 -2.28", "F 2.14 -0.06 1.22", "F 1.17 1.78 -1.33", "F 0.70 2.24 0.97", "Y 2.89 1.42 -0.06", "Y -3.11 0.16 -1.58", "F -0.46 -3.23 -1.38", "F 1.41 -1.24 3.25", "Y -1.53 -3.38 0.68", "F 1.50 1.42 3.27", "F 0.46 -1.93 -3.36", "Y -1.49 3.62 0.64", "F -0.57 3.66 -1.48", "F -2.77 -2.04 2.06", "F -4.00 0.16 0.77", "Y -2.98 0.15 2.82", "F -2.76 2.31 2.03", "F 2.64 -3.25 -0.05", "F -2.83 -1.99 -2.38", "F 0.35 2.33 -3.60", "F -2.84 2.29 -2.34", "Y 1.69 -3.44 -2.11", "Y 1.66 -3.33 2.36", "Y 0.08 0.17 -4.40", "F 4.37 -0.49 -0.35", "F -0.54 -3.33 2.97"], "highest_saddle": ["La 0.00 0.00 0.00", "F -0.41 -2.08 0.65", "F 0.41 2.08 -0.65", "F 1.53 0.30 1.63", "F -1.53 -0.30 -1.63", "F -2.15 0.53 0.73", "F 2.15 -0.53 -0.74", "F -0.74 -0.32 2.56", "F 0.74 0.32 -2.56", "Y 2.55 2.00 0.45", "Y -2.55 -2.00 -0.45", "F 0.81 2.80 1.75", "F -0.81 -2.80 -1.75", "Y 0.91 -1.89 2.71", "Y -0.91 1.89 -2.71", "Y -1.24 1.94 2.60", "Y 1.24 -1.94 -2.61", "F 2.12 -2.98 -0.65", "F -2.12 2.98 0.65", "F 3.03 -1.82 1.85", "F -3.03 1.82 -1.85", "F -3.27 -1.74 1.74", "F 3.27 1.74 -1.74", "F -4.19 -0.47 -0.55", "F 4.19 0.47 0.55", "F -1.06 -3.05 2.82", "F 1.06 3.05 -2.82", "F 1.10 -3.89 1.71", "F -1.10 3.89 -1.71", "Y 4.05 -1.74 -0.21", "Y -4.05 1.74 0.21", "F 0.23 1.70 4.16"]}, "notes_on_the_results": {"doubts": ["In r²SCAN a form with the displaced host atom further from the guest, or the host further rearranged, lies up to 0.4 eV below the lowest compact form. It isn't the zero here, so the barrier may be too low by that much, or the defect may break up before it travels."]}, "warnings_in_any_run_including_those_set_aside": {"cutoff_below_recommended": "The cutoff of 420 eV is below the recommended 500 eV.", "neb_end_point": "The last end point has a residual force of 0.492 eV/Å, so the barrier from this end point is underestimated."}, "run_times": ["a first look at one charge, with several r²SCAN relaxations side by side, in our DFT code (65 atoms): 93 s on 16 vCPUs (AMD EPYC).", "a stretch of the search, which is many r²SCAN relaxations and elastic bands, in our DFT code, 5 runs (65 to 257 atoms): 2,654 to 6,860 s each on 16 vCPUs (AMD EPYC).", "r²SCAN single point, in our DFT code, 2 runs (65 atoms): 17 to 19 s each on 16 vCPUs (AMD EPYC).", "r²SCAN single point, at the higher cutoff and on the finer mesh, in our DFT code, 6 runs (257 atoms): 60 to 94 s each on 16 vCPUs (AMD EPYC).", "relaxations in r²SCAN and then in HSE06, in our DFT code, 2 runs (65 atoms): 46 to 52 s each on 16 vCPUs (AMD EPYC).", "elastic bands in r²SCAN and then in HSE06, with their ends' relaxations, in our DFT code, 4 runs (65 atoms): 201 to 425 s each on 16 vCPUs (AMD EPYC).", "HSE06 single point, in our DFT code (65 atoms): 33 s on 16 vCPUs (AMD EPYC).", "r²SCAN single points that test a closed shell against spin-polarised states, in our DFT code, 3 runs (65 to 257 atoms): 36 to 214 s each on 16 vCPUs (AMD EPYC)."]}